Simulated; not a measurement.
{"material": "Ni₃Sn₄ on Cd₂SeTe(001)", "family": "metallic compounds on III–V and II–VI semiconductors", "design": {"semiconductor": "Cd2SeTe", "face": "(001)", "contact": "Ni3Sn4"}, "name": "Ni₃Sn₄ on Cd₂SeTe(001)", "semiconductor": "Cd2SeTe", "semiconductor_face": "(001)", "contact": "Ni3Sn4", "contact_structure": "relaxed from COD 2106093", "contact_space_group": "C2/m", "spin": "none, so any magnetic order is left out", "terminating_element": null, "segregated_element": null, "method": "Periodic cells of alternating semiconductor and contact, each with two interfaces and its own orientation of the contact, which takes the strain. The learned potential PET-MAD chose each cell's endings and arrangement. Our DFT code then relaxed all but the semiconductor's middle in r²SCAN (PAW, 480 eV). A barrier joins r²SCAN's Fermi level to the bulk's HSE06 band edges through the electrostatic potential in that middle, with spin–orbit coupling in the valence edge. It and the interface energy are means of the cell's two interfaces. The interface energy is against the bulk semiconductor and the strained contact, whose strain energy is the learned potential's, at the chemical potentials given, which are in the middle of any range that is left free, and against the pure element for any added atoms. That with no reservoir has each cell at the potentials that favour it least, of those that the two crystals allow with the difference between the two mixed elements held as given. A relaxation has settled once its forces are under 0.12 eV/Å and the next step promises under 0.03 eV, or once they are under 0.35 eV/Å and two steps have gained under 0.03 eV.", "check_against_measurements": {"summary": "This method failed its comparison with measurements on such contacts. Against 47 published barriers of cleanly laid contacts on III–V crystals, nearly all pure metals and two on an antimony-covered face, it was 0.30 eV off (root mean square), and 0.19 eV too low on average. The difference between two contacts on one crystal was 0.22 eV off, which is worse than the 0.17 eV of predicting none, though the difference between two semiconductors under one metal did beat that. These compounds, the ordered alloys and interface energies are unchecked. So these values are this method's, and aren't known to be a real contact's.", "properties": {}}, "notes": ["every interface is clean and at 0 K; the search lets the outer 3 to 4 Å of each crystal mix, which for a reactive metal can take up most or all of the contact, as that may be only 11 Å thick", "the search is short and can miss the lowest arrangement, and the barriers have no image lowering or band bending", "the k-mesh is shifted to leave out the zone's centre, so states at a band's very edge aren't sampled; a negative barrier means that the Fermi level lies in the band, and its size is rough", "VASP supplied the band edges' small steps from the k-mesh to the true extrema, and the spin–orbit shift", "the two mixed elements' chemical potentials differ as the energies of formation of CdSe and CdTe do, or as nearly as the contact allows", "Cd₂SeTe is an ordered crystal, which stands for the alloy with equal parts", "a parent compound's calculated gap is 0.2 to 0.4 eV too narrow, so this crystal's is probably narrower than the real alloy's", "the comparison with measurements above has no II–VI crystal; in a separate one, electron barriers on ZnS, ZnTe and CdTe were nearly 0.4 eV too low"], "caution": "Some of these results are doubtful; see the notes after them.", "electron_barrier_eV": 0.18, "hole_barrier_eV": 0.92, "hse06_band_gap_eV": 1.1, "interface_energy_J_per_m2": 0.76, "interface_energy_with_no_reservoir_J_per_m2": 0.94, "values_are": "means over the cells", "cells_without_a_result": 0, "barrier_standard_error_eV": 0.08, "barrier_standard_error_is": "from these cells' scatter", "chemical_potentials_against_the_elements_eV": {"Cd": -0.55, "Se": -0.95, "Te": -0.55, "Ni": -0.29, "Sn": -0.21}, "cells": [{"contact_face": "(111)", "contact_strains_percent": [-0.8, -3.6], "area_angstrom2": 40.5, "formula": "Cd17Ni14Se8Sn20Te10", "electron_barrier_eV": 0.01, "hole_barrier_eV": 1.09, "interface_energy_J_per_m2": 0.75, "rough_electron_barriers_at_the_semiconductors_upper_and_lower_faces_from_the_field_in_its_middle_eV": [0.07, -0.05], "k_mesh": [4, 4, 1], "largest_force_eV_per_angstrom": 0.053, "relaxation_settled": true, "thickest_mixed_layer_angstrom": 0.0, "contact_atoms": 34, "contact_atoms_over_3.6_angstrom_from_the_semiconductors": 23, "structure_from_the_learned_potential": {"lattice_angstrom": [[4.5, 4.501, 0.0], [-4.5, 4.501, 0.0], [1.291, 2.246, 43.108]], "species": ["Sn", "Sn", "Ni", "Ni", "Sn", "Ni", "Sn", "Sn", "Sn", "Ni", "Cd", "Te", "Te", "Cd", "Cd", "Se", "Se", "Cd", "Cd", "Te", "Te", "Cd", "Cd", "Se", "Se", "Cd", "Cd", "Te", "Te", "Cd", "Cd", "Se", "Se", "Cd", "Cd", "Te", "Te", "Cd", "Cd", "Se", "Se", "Cd", "Cd", "Te", "Te", "Sn", "Sn", "Sn", "Ni", "Sn", "Ni", "Ni", "Sn", "Ni", "Sn", "Sn", "Sn", "Ni", "Ni", "Sn", "Sn", "Ni", "Sn", "Sn", "Ni", "Ni", "Sn", "Sn", "Ni"], "cartesian_positions_angstrom": [[-0.328, 8.224, -17.222], [-1.954, 2.417, -17.002], [0.273, 5.994, -15.996], [2.393, 2.474, -15.569], [0.157, 1.66, -14.62], [-2.23, 2.447, -14.501], [-1.419, 4.784, -14.233], [-0.076, 7.776, -14.086], [1.544, 4.585, -14.136], [2.255, 2.387, -12.906], [2.239, 6.716, -11.959], [0.36, 2.239, -11.031], [-0.414, 6.746, -10.95], [0.007, 0.024, -9.281], [-0.003, 4.446, -9.276], [2.248, 4.527, -7.822], [-2.251, 4.474, -7.813], [-2.25, 6.751, -6.324], [2.25, 6.751, -6.324], [0.0, 6.751, -4.631], [0.0, 2.25, -4.631], [0.0, 0.0, -2.94], [0.0, 4.501, -2.94], [2.25, 4.501, -1.47], [-2.25, 4.501, -1.47], [-2.25, 6.751, 0.0], [2.25, 6.751, 0.0], [0.0, 6.751, 1.693], [0.0, 2.25, 1.693], [0.0, 0.0, 3.384], [0.0, 4.501, 3.384], [2.25, 4.501, 4.854], [-2.25, 4.501, 4.854], [-2.25, 6.751, 6.324], [2.25, 6.751, 6.324], [-0.005, 6.751, 8.018], [0.004, 2.234, 8.022], [-0.017, 4.493, 9.69], [-4.486, 4.487, 9.72], [2.238, 4.558, 11.174], [-2.242, 4.45, 11.216], [2.213, 2.287, 12.543], [-2.205, 2.238, 12.779], [-0.11, 6.634, 14.317], [0.114, 2.185, 14.39], [-1.608, 5.121, 16.56], [1.294, 3.89, 16.807], [-0.232, 8.091, 16.853], [0.501, 1.482, 16.86], [-1.863, 2.263, 17.37], [0.396, 5.873, 18.196], [-1.951, 6.814, 18.523], [0.294, 1.405, 19.475], [-2.092, 2.224, 19.941], [1.664, 4.348, 19.93], [-1.348, 4.592, 19.79], [0.029, 7.569, 20.232], [-2.219, 6.637, 21.186], [-0.065, 3.109, 21.518], [2.176, 6.69, 22.509], [0.544, 0.898, 22.779], [-0.195, 7.529, 22.851], [-0.93, 5.153, 22.888], [1.934, 3.853, 23.214], [-0.321, 2.934, 24.158], [-2.671, 3.923, 24.483], [-0.41, 7.514, 25.5], [2.452, 6.21, 25.798], [1.723, 3.831, 25.826]]}, "structure_relaxed_in_r2scan": {"lattice_angstrom": [[4.5, 4.501, 0.0], [-4.5, 4.501, 0.0], [1.269, 2.207, 43.098]], "species": ["Sn", "Sn", "Ni", "Ni", "Sn", "Ni", "Sn", "Sn", "Sn", "Ni", "Cd", "Te", "Te", "Cd", "Cd", "Se", "Se", "Cd", "Cd", "Te", "Te", "Cd", "Cd", "Se", "Se", "Cd", "Cd", "Te", "Te", "Cd", "Cd", "Se", "Se", "Cd", "Cd", "Te", "Te", "Cd", "Cd", "Se", "Se", "Cd", "Cd", "Te", "Te", "Sn", "Sn", "Sn", "Ni", "Sn", "Ni", "Ni", "Sn", "Ni", "Sn", "Sn", "Sn", "Ni", "Ni", "Sn", "Sn", "Ni", "Sn", "Sn", "Ni", "Ni", "Sn", "Sn", "Ni"], "cartesian_positions_angstrom": [[-0.337, 8.224, -17.196], [-1.989, 2.428, -17.027], [0.256, 5.988, -15.951], [2.365, 2.473, -15.524], [0.132, 1.653, -14.614], [-2.232, 2.442, -14.523], [-1.431, 4.778, -14.202], [-0.072, 7.782, -14.1], [1.545, 4.58, -14.094], [2.273, 2.367, -12.856], [2.268, 6.706, -11.987], [0.366, 2.217, -11.01], [-0.385, 6.759, -10.96], [0.002, 0.017, -9.268], [-0.008, 4.44, -9.29], [2.24, 4.531, -7.802], [-2.244, 4.472, -7.795], [-2.25, 6.751, -6.324], [2.25, 6.751, -6.324], [0.0, 6.751, -4.631], [0.0, 2.25, -4.631], [0.0, 0.0, -2.94], [0.0, 4.501, -2.94], [2.25, 4.501, -1.47], [-2.25, 4.501, -1.47], [-2.25, 6.751, 0.0], [2.25, 6.751, 0.0], [0.0, 6.751, 1.693], [0.0, 2.25, 1.693], [0.0, 0.0, 3.384], [0.0, 4.501, 3.384], [2.25, 4.501, 4.854], [-2.25, 4.501, 4.854], [-2.25, 6.751, 6.324], [2.25, 6.751, 6.324], [-0.005, 6.759, 8.014], [0.006, 2.243, 8.019], [-0.021, 4.504, 9.702], [-4.481, 4.496, 9.733], [2.239, 4.584, 11.155], [-2.238, 4.453, 11.209], [2.219, 2.304, 12.524], [-2.192, 2.24, 12.796], [-0.114, 6.682, 14.304], [0.136, 2.244, 14.392], [-1.585, 5.131, 16.539], [1.314, 3.887, 16.841], [-0.225, 8.111, 16.852], [0.532, 1.491, 16.829], [-1.832, 2.268, 17.328], [0.43, 5.894, 18.192], [-1.941, 6.796, 18.508], [0.319, 1.406, 19.474], [-2.094, 2.211, 19.907], [1.661, 4.338, 19.928], [-1.353, 4.594, 19.773], [0.03, 7.577, 20.21], [-2.202, 6.658, 21.195], [-0.094, 3.089, 21.494], [2.162, 6.659, 22.529], [0.529, 0.888, 22.766], [-0.21, 7.526, 22.837], [-0.926, 5.138, 22.881], [1.924, 3.865, 23.202], [-0.319, 2.924, 24.15], [-2.715, 3.878, 24.469], [-0.437, 7.481, 25.528], [2.414, 6.182, 25.82], [1.687, 3.803, 25.827]]}}, {"contact_face": "(001)", "contact_strains_percent": [4.6, 4.5], "area_angstrom2": 81.0, "formula": "Cd32Ni26Se16Sn37Te20", "electron_barrier_eV": 0.28, "hole_barrier_eV": 0.81, "interface_energy_J_per_m2": 0.73, "k_mesh": [4, 4, 1], "largest_force_eV_per_angstrom": 0.048, "relaxation_settled": true, "thickest_mixed_layer_angstrom": 0.0, "contact_atoms": 63, "contact_atoms_over_3.6_angstrom_from_the_semiconductors": 48, "structure_from_the_learned_potential": {"lattice_angstrom": [[9.0, 0.0, 0.0], [0.0, 9.002, 0.0], [0.959, 4.419, 42.591]], "species": ["Sn", "Sn", "Sn", "Sn", "Sn", "Sn", "Ni", "Ni", "Ni", "Sn", "Sn", "Sn", "Sn", "Sn", "Ni", "Sn", "Ni", "Te", "Te", "Te", "Te", "Cd", "Cd", "Cd", "Cd", "Se", "Se", "Se", "Se", "Cd", "Cd", "Cd", "Cd", "Te", "Te", "Te", "Te", "Cd", "Cd", "Cd", "Cd", "Se", "Se", "Se", "Se", "Cd", "Cd", "Cd", "Cd", "Te", "Te", "Te", "Te", "Cd", "Cd", "Cd", "Cd", "Se", "Se", "Se", "Se", "Cd", "Cd", "Cd", "Cd", "Te", "Te", "Te", "Te", "Cd", "Cd", "Cd", "Cd", "Se", "Se", "Se", "Se", "Cd", "Cd", "Cd", "Cd", "Te", "Te", "Te", "Te", "Ni", "Sn", "Ni", "Sn", "Ni", "Sn", "Sn", "Sn", "Sn", "Sn", "Ni", "Ni", "Ni", "Sn", "Sn", "Sn", "Sn", "Sn", "Sn", "Ni", "Ni", "Ni", "Ni", "Ni", "Ni", "Sn", "Sn", "Sn", "Sn", "Sn", "Sn", "Ni", "Ni", "Ni", "Sn", "Sn", "Sn", "Sn", "Sn", "Sn", "Ni", "Ni", "Ni", "Ni", "Ni", "Ni"], "cartesian_positions_angstrom": [[3.559, 5.583, -16.102], [0.535, 8.55, -16.091], [6.525, 2.577, -16.02], [1.093, 3.148, -15.602], [7.274, 6.191, -15.519], [4.213, 0.278, -15.288], [8.387, 1.434, -14.556], [2.479, 7.457, -14.529], [5.468, 4.538, -14.503], [6.811, 8.678, -13.611], [3.606, 3.067, -13.526], [0.963, 5.618, -13.522], [1.34, 0.382, -13.221], [4.495, 6.532, -13.174], [1.044, 2.982, -13.116], [7.433, 3.421, -13.07], [7.063, 6.046, -13.037], [5.169, 2.209, -11.13], [8.491, 6.7, -11.082], [0.999, 2.372, -10.669], [3.528, 6.685, -10.564], [8.934, 0.084, -9.41], [4.544, 4.369, -9.35], [4.477, 0.041, -9.343], [9.019, 4.585, -9.218], [6.74, 9.005, -7.863], [6.748, 4.496, -7.806], [2.198, 0.003, -7.82], [2.295, 4.496, -7.748], [6.75, 6.751, -6.324], [6.75, 2.25, -6.324], [2.25, 6.751, -6.324], [2.25, 2.25, -6.324], [0.0, 6.751, -4.631], [0.0, 2.25, -4.631], [4.5, 6.751, -4.631], [4.5, 2.25, -4.631], [0.0, 0.0, -2.94], [0.0, 4.501, -2.94], [4.5, 0.0, -2.94], [4.5, 4.501, -2.94], [6.75, 9.002, -1.47], [6.75, 4.501, -1.47], [2.25, 0.0, -1.47], [2.25, 4.501, -1.47], [6.75, 6.751, 0.0], [6.75, 2.25, 0.0], [2.25, 6.751, 0.0], [2.25, 2.25, 0.0], [0.0, 6.751, 1.693], [0.0, 2.25, 1.693], [4.5, 6.751, 1.693], [4.5, 2.25, 1.693], [0.0, 0.0, 3.384], [0.0, 4.501, 3.384], [4.5, 0.0, 3.384], [4.5, 4.501, 3.384], [6.75, 9.002, 4.854], [6.75, 4.501, 4.854], [2.25, 0.0, 4.854], [2.25, 4.501, 4.854], [6.75, 6.751, 6.324], [6.75, 2.25, 6.324], [2.25, 6.751, 6.324], [2.25, 2.25, 6.324], [-0.009, 6.802, 8.025], [-0.007, 2.237, 8.02], [4.506, 6.767, 8.023], [4.509, 2.207, 8.016], [4.589, 4.483, 9.65], [-0.013, 4.522, 9.652], [4.526, -0.012, 9.757], [8.937, 0.025, 9.765], [2.289, 4.523, 11.041], [2.232, 0.065, 11.194], [6.783, 4.404, 11.194], [6.726, 8.936, 11.324], [2.344, 6.741, 12.5], [2.201, 2.351, 12.63], [6.802, 6.574, 12.718], [6.628, 2.19, 12.821], [0.194, 6.388, 14.3], [4.513, 7.007, 14.335], [4.338, 2.912, 14.354], [-0.006, 2.291, 14.374], [8.54, 4.385, 15.726], [6.266, 8.892, 15.841], [0.774, 6.389, 16.767], [3.42, 5.858, 16.821], [3.906, 3.248, 16.832], [0.45, 0.012, 16.845], [6.594, 3.17, 16.893], [7.154, 6.312, 17.261], [3.861, 0.669, 17.358], [1.249, 3.508, 17.357], [2.344, 7.841, 18.246], [8.39, 1.842, 18.373], [5.326, 4.898, 18.386], [6.589, 0.1, 19.148], [0.633, 6.089, 19.253], [3.694, 3.119, 19.331], [4.264, 6.804, 19.79], [1.284, 0.732, 19.846], [7.262, 3.739, 19.874], [4.002, 0.458, 19.973], [6.971, 6.465, 19.92], [0.994, 3.466, 19.964], [8.761, 5.256, 21.533], [2.766, 2.23, 21.543], [5.787, 8.244, 21.53], [5.516, 1.954, 21.685], [8.488, 7.976, 21.64], [2.499, 4.992, 21.678], [3.119, 8.57, 22.261], [6.101, 5.596, 22.255], [0.112, 2.592, 22.252], [1.391, 6.87, 23.186], [4.392, 3.86, 23.176], [7.392, 0.874, 23.188], [8.657, 5.161, 24.093], [2.675, 2.133, 24.088], [5.676, 8.137, 24.105], [6.268, 2.777, 24.727], [0.264, 8.754, 24.674], [3.305, 5.734, 24.717], [3.033, 8.47, 24.821], [5.987, 5.484, 24.849], [9.014, 2.491, 24.794], [7.777, 4.278, 26.373], [1.813, 1.287, 26.388], [4.843, 7.278, 26.445]]}, "structure_relaxed_in_r2scan": {"lattice_angstrom": [[9.0, 0.0, 0.0], [0.0, 9.002, 0.0], [1.01, 4.421, 42.641]], "species": ["Sn", "Sn", "Sn", "Sn", "Sn", "Sn", "Ni", "Ni", "Ni", "Sn", "Sn", "Sn", "Sn", "Sn", "Ni", "Sn", "Ni", "Te", "Te", "Te", "Te", "Cd", "Cd", "Cd", "Cd", "Se", "Se", "Se", "Se", "Cd", "Cd", "Cd", "Cd", "Te", "Te", "Te", "Te", "Cd", "Cd", "Cd", "Cd", "Se", "Se", "Se", "Se", "Cd", "Cd", "Cd", "Cd", "Te", "Te", "Te", "Te", "Cd", "Cd", "Cd", "Cd", "Se", "Se", "Se", "Se", "Cd", "Cd", "Cd", "Cd", "Te", "Te", "Te", "Te", "Cd", "Cd", "Cd", "Cd", "Se", "Se", "Se", "Se", "Cd", "Cd", "Cd", "Cd", "Te", "Te", "Te", "Te", "Ni", "Sn", "Ni", "Sn", "Ni", "Sn", "Sn", "Sn", "Sn", "Sn", "Ni", "Ni", "Ni", "Sn", "Sn", "Sn", "Sn", "Sn", "Sn", "Ni", "Ni", "Ni", "Ni", "Ni", "Ni", "Sn", "Sn", "Sn", "Sn", "Sn", "Sn", "Ni", "Ni", "Ni", "Sn", "Sn", "Sn", "Sn", "Sn", "Sn", "Ni", "Ni", "Ni", "Ni", "Ni", "Ni"], "cartesian_positions_angstrom": [[3.549, 5.604, -16.125], [0.502, 8.567, -16.137], [6.492, 2.586, -16.044], [1.073, 3.171, -15.607], [7.27, 6.182, -15.515], [4.201, 0.27, -15.296], [8.375, 1.465, -14.591], [2.456, 7.462, -14.55], [5.442, 4.538, -14.533], [6.823, 8.683, -13.635], [3.582, 3.072, -13.529], [0.941, 5.637, -13.511], [1.357, 0.427, -13.285], [4.457, 6.526, -13.188], [0.99, 2.997, -13.114], [7.378, 3.432, -13.082], [7.028, 6.048, -13.032], [5.185, 2.245, -11.108], [8.463, 6.646, -11.049], [1.049, 2.344, -10.668], [3.569, 6.693, -10.561], [8.958, 0.058, -9.407], [4.57, 4.395, -9.312], [4.513, 0.038, -9.306], [9.037, 4.542, -9.201], [6.768, 9.004, -7.839], [6.771, 4.493, -7.776], [2.218, 0.006, -7.8], [2.308, 4.494, -7.727], [6.75, 6.751, -6.324], [6.75, 2.25, -6.324], [2.25, 6.751, -6.324], [2.25, 2.25, -6.324], [0.0, 6.751, -4.631], [0.0, 2.25, -4.631], [4.5, 6.751, -4.631], [4.5, 2.25, -4.631], [0.0, 0.0, -2.94], [0.0, 4.501, -2.94], [4.5, 0.0, -2.94], [4.5, 4.501, -2.94], [6.75, 9.002, -1.47], [6.75, 4.501, -1.47], [2.25, 0.0, -1.47], [2.25, 4.501, -1.47], [6.75, 6.751, 0.0], [6.75, 2.25, 0.0], [2.25, 6.751, 0.0], [2.25, 2.25, 0.0], [0.0, 6.751, 1.693], [0.0, 2.25, 1.693], [4.5, 6.751, 1.693], [4.5, 2.25, 1.693], [0.0, 0.0, 3.384], [0.0, 4.501, 3.384], [4.5, 0.0, 3.384], [4.5, 4.501, 3.384], [6.75, 9.002, 4.854], [6.75, 4.501, 4.854], [2.25, 0.0, 4.854], [2.25, 4.501, 4.854], [6.75, 6.751, 6.324], [6.75, 2.25, 6.324], [2.25, 6.751, 6.324], [2.25, 2.25, 6.324], [-0.008, 6.802, 8.023], [-0.006, 2.238, 8.017], [4.507, 6.774, 8.015], [4.51, 2.211, 8.01], [4.578, 4.49, 9.642], [-0.011, 4.52, 9.656], [4.522, -0.005, 9.757], [8.937, 0.028, 9.77], [2.291, 4.527, 11.026], [2.234, 0.079, 11.176], [6.774, 4.406, 11.164], [6.722, 8.931, 11.308], [2.335, 6.753, 12.47], [2.222, 2.362, 12.625], [6.763, 6.564, 12.706], [6.626, 2.193, 12.786], [0.174, 6.387, 14.25], [4.488, 7.055, 14.323], [4.371, 3.017, 14.31], [0.0, 2.28, 14.343], [8.608, 4.388, 15.677], [6.27, 8.907, 15.893], [0.749, 6.446, 16.732], [3.398, 5.852, 16.802], [3.921, 3.245, 16.806], [0.503, 0.06, 16.835], [6.627, 3.195, 16.876], [7.155, 6.317, 17.274], [3.81, 0.666, 17.353], [1.236, 3.484, 17.357], [2.333, 7.805, 18.276], [8.372, 1.822, 18.386], [5.31, 4.884, 18.359], [6.555, 0.086, 19.162], [0.624, 6.066, 19.221], [3.683, 3.108, 19.314], [4.236, 6.777, 19.82], [1.272, 0.722, 19.868], [7.233, 3.708, 19.88], [3.96, 0.436, 19.985], [6.933, 6.411, 19.917], [0.971, 3.455, 19.966], [8.771, 5.273, 21.525], [2.78, 2.255, 21.55], [5.794, 8.232, 21.543], [5.521, 1.956, 21.677], [8.49, 7.978, 21.626], [2.516, 5.003, 21.684], [3.126, 8.568, 22.289], [6.098, 5.589, 22.27], [0.112, 2.596, 22.261], [1.387, 6.87, 23.205], [4.388, 3.85, 23.207], [7.388, 0.864, 23.191], [8.651, 5.16, 24.095], [2.665, 2.121, 24.102], [5.691, 8.117, 24.12], [6.26, 2.758, 24.756], [0.263, 8.753, 24.7], [3.3, 5.725, 24.755], [3.04, 8.45, 24.853], [5.981, 5.451, 24.854], [8.976, 2.462, 24.801], [7.814, 4.305, 26.39], [1.857, 1.315, 26.417], [4.87, 7.294, 26.47]]}}, {"contact_face": "(110)", "contact_strains_percent": [0.8, -6.9], "area_angstrom2": 60.8, "formula": "Cd26Ni21Se12Sn30Te15", "electron_barrier_eV": 0.23, "hole_barrier_eV": 0.86, "interface_energy_J_per_m2": 0.78, "rough_electron_barriers_at_the_semiconductors_upper_and_lower_faces_from_the_field_in_its_middle_eV": [0.05, 0.41], "k_mesh": [4, 4, 1], "largest_force_eV_per_angstrom": 0.045, "relaxation_settled": true, "thickest_mixed_layer_angstrom": 0.0, "contact_atoms": 51, "contact_atoms_over_3.6_angstrom_from_the_semiconductors": 38, "structure_from_the_learned_potential": {"lattice_angstrom": [[-4.5, 4.501, 0.0], [-9.0, -4.501, 0.0], [-0.316, -2.861, 43.984]], "species": ["Ni", "Ni", "Sn", "Sn", "Ni", "Ni", "Sn", "Sn", "Ni", "Ni", "Sn", "Sn", "Sn", "Sn", "Cd", "Cd", "Te", "Te", "Te", "Cd", "Cd", "Cd", "Se", "Se", "Se", "Cd", "Cd", "Cd", "Te", "Te", "Te", "Cd", "Cd", "Cd", "Se", "Se", "Se", "Cd", "Cd", "Cd", "Te", "Te", "Te", "Cd", "Cd", "Cd", "Se", "Se", "Se", "Cd", "Cd", "Cd", "Te", "Te", "Te", "Cd", "Cd", "Cd", "Se", "Se", "Se", "Cd", "Cd", "Cd", "Te", "Te", "Te", "Ni", "Ni", "Sn", "Sn", "Ni", "Sn", "Sn", "Sn", "Sn", "Ni", "Ni", "Sn", "Sn", "Ni", "Ni", "Sn", "Sn", "Ni", "Ni", "Sn", "Sn", "Sn", "Sn", "Ni", "Ni", "Sn", "Sn", "Ni", "Ni", "Sn", "Sn", "Ni", "Ni", "Sn", "Sn", "Sn", "Sn"], "cartesian_positions_angstrom": [[-6.66, -3.277, -17.266], [-2.193, -1.01, -17.222], [-9.166, -3.959, -17.017], [-4.654, -1.726, -16.959], [-6.977, -0.866, -16.397], [-2.485, 1.395, -16.407], [-4.705, 2.34, -15.654], [-9.187, 0.064, -15.62], [-11.626, -0.684, -15.581], [-7.136, 1.615, -15.44], [-7.483, -2.832, -14.704], [-3.001, -0.438, -14.638], [-5.908, -0.236, -14.143], [-10.415, -2.386, -14.083], [-6.764, 2.115, -12.58], [-6.771, -2.028, -11.953], [-4.3, 2.259, -11.234], [-9.321, -2.198, -10.943], [-8.855, 2.198, -10.697], [-4.557, 4.402, -9.426], [-4.446, 0.209, -9.331], [-9.035, -0.119, -9.074], [-11.36, -0.0, -7.788], [-6.69, -0.006, -7.796], [-2.231, 0.007, -7.808], [-2.25, 2.25, -6.324], [-6.75, -2.25, -6.324], [-6.75, 2.25, -6.324], [-9.0, -2.25, -4.631], [-9.0, 2.25, -4.631], [-4.5, 2.25, -4.631], [-9.0, 0.0, -2.94], [-4.5, 0.0, -2.94], [0.0, 0.0, -2.94], [-11.251, 0.0, -1.47], [-6.75, 0.0, -1.47], [-2.25, 0.0, -1.47], [-2.25, 2.25, 0.0], [-6.75, -2.25, 0.0], [-6.75, 2.25, 0.0], [-9.0, -2.25, 1.693], [-9.0, 2.25, 1.693], [-4.5, 2.25, 1.693], [-9.0, 0.0, 3.384], [-4.5, 0.0, 3.384], [0.0, 0.0, 3.384], [-11.251, 0.0, 4.854], [-6.75, 0.0, 4.854], [-2.25, 0.0, 4.854], [-2.25, 2.25, 6.324], [-6.75, -2.25, 6.324], [-6.75, 2.25, 6.324], [-9.001, -2.248, 8.025], [-8.997, 2.237, 8.019], [-4.506, 2.247, 8.029], [-8.985, -0.002, 9.716], [-0.038, 0.004, 9.705], [-4.482, -0.02, 9.694], [-11.266, -0.012, 11.161], [-6.72, 0.004, 11.201], [-2.269, 0.02, 11.238], [-6.762, -2.25, 12.608], [-6.525, 2.267, 12.667], [-2.363, 2.297, 12.684], [-8.938, 1.746, 14.169], [-9.03, -2.359, 14.389], [-4.464, 2.392, 14.554], [-9.312, -0.236, 15.726], [-0.334, 0.004, 16.151], [-2.677, -0.987, 16.427], [-11.475, 0.747, 16.434], [-4.902, -2.223, 16.581], [-5.334, 0.23, 17.291], [-9.918, -2.065, 17.418], [-3.825, 2.796, 17.962], [-8.158, 0.521, 17.963], [-8.434, -3.747, 18.686], [-3.843, -1.505, 18.819], [-6.352, -2.175, 18.965], [-1.871, 0.063, 19.242], [-8.649, -1.333, 19.66], [-4.199, 0.924, 19.663], [-6.454, 1.789, 20.363], [-10.956, -0.435, 20.281], [-8.956, 1.114, 20.536], [-4.426, 3.384, 20.552], [-4.61, -0.94, 21.38], [-9.069, -3.166, 21.4], [-7.516, -0.638, 21.951], [-3.016, 1.615, 21.949], [-7.681, 1.8, 22.781], [-12.178, -0.446, 22.777], [-10.172, 1.097, 22.96], [-5.676, 3.356, 22.978], [-7.948, -2.494, 23.66], [-3.466, -0.251, 23.641], [-5.756, 0.629, 24.344], [-10.248, -1.613, 24.338], [-8.242, -0.064, 24.517], [-3.756, 2.192, 24.511], [-8.44, 2.377, 25.335], [-12.914, 0.136, 25.343], [-6.826, -1.818, 25.95], [-2.314, 0.412, 25.896]]}, "structure_relaxed_in_r2scan": {"lattice_angstrom": [[-4.5, 4.501, 0.0], [-9.0, -4.501, 0.0], [-0.276, -2.863, 43.968]], "species": ["Ni", "Ni", "Sn", "Sn", "Ni", "Ni", "Sn", "Sn", "Ni", "Ni", "Sn", "Sn", "Sn", "Sn", "Cd", "Cd", "Te", "Te", "Te", "Cd", "Cd", "Cd", "Se", "Se", "Se", "Cd", "Cd", "Cd", "Te", "Te", "Te", "Cd", "Cd", "Cd", "Se", "Se", "Se", "Cd", "Cd", "Cd", "Te", "Te", "Te", "Cd", "Cd", "Cd", "Se", "Se", "Se", "Cd", "Cd", "Cd", "Te", "Te", "Te", "Cd", "Cd", "Cd", "Se", "Se", "Se", "Cd", "Cd", "Cd", "Te", "Te", "Te", "Ni", "Ni", "Sn", "Sn", "Ni", "Sn", "Sn", "Sn", "Sn", "Ni", "Ni", "Sn", "Sn", "Ni", "Ni", "Sn", "Sn", "Ni", "Ni", "Sn", "Sn", "Sn", "Sn", "Ni", "Ni", "Sn", "Sn", "Ni", "Ni", "Sn", "Sn", "Ni", "Ni", "Sn", "Sn", "Sn", "Sn"], "cartesian_positions_angstrom": [[-6.691, -3.261, -17.27], [-2.223, -0.994, -17.201], [-9.173, -3.969, -17.036], [-4.661, -1.743, -16.95], [-6.99, -0.868, -16.377], [-2.492, 1.411, -16.398], [-4.731, 2.366, -15.648], [-9.214, 0.091, -15.571], [-11.624, -0.694, -15.566], [-7.138, 1.593, -15.415], [-7.528, -2.83, -14.716], [-3.003, -0.447, -14.628], [-5.862, -0.258, -14.138], [-10.382, -2.405, -14.096], [-6.719, 2.088, -12.592], [-6.717, -2.022, -11.95], [-4.278, 2.27, -11.196], [-9.275, -2.203, -10.968], [-8.808, 2.204, -10.687], [-4.562, 4.412, -9.399], [-4.451, 0.21, -9.311], [-9.037, -0.119, -9.077], [-11.355, 0.002, -7.781], [-6.696, -0.006, -7.786], [-2.231, 0.008, -7.79], [-2.25, 2.25, -6.324], [-6.75, -2.25, -6.324], [-6.75, 2.25, -6.324], [-9.0, -2.25, -4.631], [-9.0, 2.25, -4.631], [-4.5, 2.25, -4.631], [-9.0, 0.0, -2.94], [-4.5, 0.0, -2.94], [0.0, 0.0, -2.94], [-11.251, 0.0, -1.47], [-6.75, 0.0, -1.47], [-2.25, 0.0, -1.47], [-2.25, 2.25, 0.0], [-6.75, -2.25, 0.0], [-6.75, 2.25, 0.0], [-9.0, -2.25, 1.693], [-9.0, 2.25, 1.693], [-4.5, 2.25, 1.693], [-9.0, 0.0, 3.384], [-4.5, 0.0, 3.384], [0.0, 0.0, 3.384], [-11.251, 0.0, 4.854], [-6.75, 0.0, 4.854], [-2.25, 0.0, 4.854], [-2.25, 2.25, 6.324], [-6.75, -2.25, 6.324], [-6.75, 2.25, 6.324], [-9.002, -2.242, 8.023], [-8.998, 2.238, 8.018], [-4.506, 2.245, 8.028], [-9.001, 0.0, 9.726], [-0.05, 0.006, 9.705], [-4.49, -0.022, 9.704], [-11.284, 0.015, 11.15], [-6.734, 0.011, 11.187], [-2.274, 0.035, 11.223], [-6.789, -2.225, 12.638], [-6.546, 2.278, 12.656], [-2.403, 2.325, 12.663], [-8.948, 1.785, 14.156], [-9.09, -2.372, 14.399], [-4.488, 2.332, 14.554], [-9.278, -0.232, 15.727], [-0.35, -0.035, 16.067], [-2.708, -0.95, 16.466], [-11.489, 0.761, 16.428], [-4.895, -2.248, 16.57], [-5.363, 0.229, 17.32], [-9.92, -2.042, 17.429], [-3.812, 2.812, 17.946], [-8.134, 0.549, 17.972], [-8.446, -3.727, 18.674], [-3.859, -1.479, 18.832], [-6.34, -2.203, 18.992], [-1.859, 0.071, 19.272], [-8.638, -1.337, 19.664], [-4.189, 0.935, 19.656], [-6.442, 1.791, 20.364], [-10.951, -0.432, 20.269], [-8.928, 1.098, 20.53], [-4.408, 3.385, 20.54], [-4.62, -0.939, 21.379], [-9.08, -3.169, 21.419], [-7.482, -0.641, 21.952], [-2.987, 1.624, 21.947], [-7.69, 1.809, 22.793], [-12.185, -0.431, 22.782], [-10.166, 1.096, 22.951], [-5.667, 3.351, 22.975], [-7.936, -2.5, 23.662], [-3.457, -0.261, 23.633], [-5.743, 0.631, 24.328], [-10.24, -1.606, 24.319], [-8.202, -0.094, 24.494], [-3.721, 2.158, 24.5], [-8.444, 2.362, 25.336], [-12.911, 0.129, 25.337], [-6.787, -1.815, 25.954], [-2.26, 0.415, 25.889]]}}], "notes_on_the_results": {"notes": ["in cell 2 the two interfaces together are rich in the semiconductor's anions, as the search could choose among a face's endings and add atoms; a real contact with fewer to draw on could have another barrier", "at electron barriers under 0.14 eV the Fermi level is inside r²SCAN's own conduction band, whose electrons may hold the barrier up", "the search could add or remove atoms at the chemical potentials given, as if from a reservoir, and the interface energy includes what that gained; had the two crystals been their only source, with pure elements left over or the alloy's proportions shifted, the same cells would give 0.94 J/m², or less if those elements reacted in turn", "along (001) this ordered alloy is a stack of pure planes, and the search tried only three of each face's four endings, so which parent compound's layer meets the contact, and a surplus of up to a plane, may come from that limit or from only a slight preference"]}, "run_times": ["structure search with the learned potential PET-MAD, 3 runs (69 to 131 atoms): 486 to 709 s each on 16 vCPUs (AMD EPYC).", "r²SCAN relaxation in our DFT code, 3 runs (69 to 131 atoms): 66 to 218 s each on 16 vCPUs (AMD EPYC).", "r²SCAN single point in our DFT code (69 atoms): 248 s on 16 vCPUs (AMD EPYC).", "r²SCAN single point in our DFT code (131 atoms): 225 s on 60 vCPUs (Intel Xeon).", "r²SCAN single point in our DFT code (104 atoms): 249 s on 16 vCPUs (Intel Xeon)."]}